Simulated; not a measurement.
{"layers_of": "MoCp", "formula": "MoC5H5", "series": "Only the coverage changes.", "abbreviations": {"Cp": "cyclopentadienyl, C5H5"}, "face": "Mo(111)", "about": "Part of a network of reactions for the thermal atomic layer deposition of Mo on itself. The slab was cut from the crystal at rev-vdW-DF2's lattice (a = 3.149 Å), and is 9.7 Å thick, with its lowest 50% of atoms held. In rev-vdW-DF2 its surface energy is 8% above that of the lowest face that was tried, (110). In rev-vdW-DF2's tests of this slab with Cl, CO and an adatom, a finer k-mesh than the energies' moved an energy of adsorption by up to 0.03 eV (1.5%), a wider cell (where the site was the same) by 0.010 eV (0.6%), and more held layers by 0.06 eV (3.7%), where the percentages are of those energies' mean size.", "method": "Plane-wave PAW DFT in our DFT code. rev-vdW-DF2 made the structures and vibrations, from starts that learned potentials proposed, and r²SCAN+rVV10, optB88-vdW and RPBE are single points on those structures. optB88-vdW is close kin to rev-vdW-DF2, so their agreement shows little. RPBE has no dispersion, so it binds large fragments too weakly, to the slab and to each other. A star marks what is adsorbed. Energies are electronic, with no zero-point energy unless they say so. PET-MAD ran with D3 dispersion. The slab is Mo108, with its lowest 54 atoms held, in a cell of 1.55 nm² by 30 Å, with a dipole correction. Its k-mesh is 2×2 shifted for structures and 2×2 shifted for energies, which are extrapolated from a Gaussian smearing of 0.2 eV. Each energy had a search for lower electronic states. rev-vdW-DF2's also tested for a magnet, and the other methods have spin only where it found one. Each layer is the lowest that was found with every copy whole and touching the slab, and with no atom of the slab over about 1.8 Å from its site. It has to repeat with the cell, so an order that doesn't fit is missed. Copies may not come within bonding distance, of about 1.25 single bonds, except by metal, Si or B atoms, or as bare P. Nothing here tests a layer against breaking up, or against a compound of the film. The cell holds only a few copies, and some counts can't pack evenly in it. So where the binding jumps, and by how much, depends on the cell as well as on the ligand. ", "known_errors": ["Against 9 binding energies of H, O and small molecules on Ru, Rh and Ir, derived from measurements, the mean absolute error was 0.33 eV (29% of the mean size) in rev-vdW-DF2, 0.49 (43%) in r²SCAN+rVV10, 0.33 (29%) in optB88-vdW and 0.29 (25%) in RPBE. In rev-vdW-DF2, all of them were too strong. RPBE's error is mostly that of NH₃ and two alkanes, which it binds too weakly or not at all. In rev-vdW-DF2, 7 differences between them of over 0.2 eV (0.61 on average) were 25% off, and 100% had the right sign. So rev-vdW-DF2 missed our pass mark (0.2 eV and 25%, with differences under 50% off and 85% right in sign). Trends between faces are barely tested. No measured case had a halogen, a precursor or a large ligand, or was on Mo or a compound.", "Against the 7 densest layers seen in vacuum on Ru and Rh, the mean absolute error was 0.10 of a layer (17% of the mean size) in rev-vdW-DF2, 0.14 (23%) in r²SCAN+rVV10, 0.10 (17%) in optB88-vdW and 0.08 (14%) in RPBE. Ours end where one more molecule binds by under 30 kT, partly at assumed temperatures, and Cl's and Br's were 56% and 31% too dense in rev-vdW-DF2, though slow sticking may limit the measured ones. Against 2 measured falls of binding with coverage on Ru, the mean absolute error was 0.18 eV (41% of the mean size) in rev-vdW-DF2, 0.15 (34%) in r²SCAN+rVV10, 0.18 (40%) in optB88-vdW and 0.07 (16%) in RPBE. So rev-vdW-DF2 met our pass mark (20% in the layers, and 0.2 eV and 50% in the falls). No measured case was of a large ligand, or on Mo or a compound.", "For 42 random fragments and faces, a search twice as long from another seed differed by 0.010 eV a copy on average over 216 counts (4% of their mean change with coverage), and 0.24 at worst, where no atom of the slab had moved by over 0.8 Å. Where one had, it was 0.037 eV a copy on average over 69 counts (11% of their mean change with coverage), and 0.23 at worst.", "In 54 random cases with no spin in the narrower cells, VASP's r²SCAN+rVV10 gave the changes in a copy's mean energy with coverage within 0.011 eV of this program's on average (2.4% of their mean size), and 0.05 eV at worst."], "search": "At each count the learned potential PET-MAD began 64 to 128 relaxations, of ordered and random arrangements and of changes to the lowest. Another learned potential also ranked the lowest, with short anneals. DFT relaxed up to 6 of each count, and a lower one may exist.", "reaction": "Mo(solid) + 5 CH4(g) → Mo(Cp)* + 7.5 H2(g)", "how_to_read": "A further copy's energy is the mean for those added since the row before. Structures have z from the clean slab's highest atom, and leave out H. Distances between copies leave out H.", "clean_face_in_rev-vdW-DF2": {"sides_Å": [[13.36, 0.0], [-6.68, 11.57]], "repeats_of_its_smallest_cell": 9, "work_function_eV": 4.27, "highest_atoms_Å": "Mo 0.00 2.57 -1.44; Mo -2.23 6.43 -1.44; Mo -4.45 10.28 -1.44; Mo 4.45 2.57 -1.44; Mo 2.23 6.43 -1.44; Mo 0.00 10.28 -1.44; Mo 8.91 2.57 -1.44; Mo 6.68 6.43 -1.44; Mo 4.45 10.28 -1.44; Mo 2.23 1.29 -0.72; Mo 0.00 5.14 -0.72; Mo -2.23 9.00 -0.72; Mo 6.68 1.28 -0.72; Mo 4.45 5.14 -0.72; Mo 2.23 9.00 -0.72; Mo 11.13 1.28 -0.72; Mo 8.91 5.14 -0.72; Mo 6.68 9.00 -0.72; Mo 0.00 0.00 0.00; Mo -2.22 3.85 0.00; Mo -4.45 7.71 0.00; Mo 4.46 0.00 0.00; Mo 2.23 3.85 0.00; Mo 0.00 7.71 0.00; Mo 8.91 0.00 0.00; Mo 6.68 3.85 0.00; Mo 4.46 7.71 0.00"}, "layers": [{"copies": 1, "per_nm²": 0.6, "each_further_copy_eV": {"rev-vdW-DF2": 3.34, "r²SCAN+rVV10": 3.83, "optB88-vdW": 3.36, "RPBE": 4.65, "range": "1.31 eV, 35% of their mean size (0.49 eV without RPBE)", "signs": "agree"}, "in_rev-vdW-DF2": {"copies_by_their_bonds": {"Mo to 7 Mo": 1}, "bonds_to_the_slab_Å": {"Mo–Mo": "2.57 to 3.09"}, "mean_bader_charge_e": -0.09, "work_function_eV": 4.02, "largest_move_of_a_slab_atom_Å": 0.14, "structure_Å": "Mo 11.13 -1.28 0.99; C 10.27 -2.14 3.02; C 11.68 -2.35 3.02; C 12.32 -1.07 3.01; C 11.30 -0.07 3.02; C 10.03 -0.73 2.99"}}, {"copies": 2, "per_nm²": 1.3, "each_further_copy_eV": {"rev-vdW-DF2": 3.42, "r²SCAN+rVV10": 3.89, "optB88-vdW": 3.42, "RPBE": 4.94, "range": "1.52 eV, 39% of their mean size (0.47 eV without RPBE)", "signs": "agree"}, "mean_of_all_copies_eV": {"rev-vdW-DF2": 3.38, "r²SCAN+rVV10": 3.86, "optB88-vdW": 3.39, "RPBE": 4.79}, "in_rev-vdW-DF2": {"copies_by_their_bonds": {"Mo to 7 Mo": 2}, "bonds_to_the_slab_Å": {"Mo–Mo": "2.59 to 3.15"}, "to_the_nearest_other_copy_Å": "3.40", "mean_bader_charge_e": -0.13, "work_function_eV": 3.86, "largest_move_of_a_slab_atom_Å": 0.16, "structure_Å": "Mo 8.94 10.18 1.01; C 8.16 10.52 3.22; C 9.54 10.89 3.20; C 10.31 9.74 2.89; C 9.40 8.64 2.72; C 8.08 9.12 2.96; Mo -0.06 2.67 1.01; C 0.79 3.67 2.98; C -0.54 4.15 2.81; C -1.43 3.04 2.89; C -0.65 1.87 3.14; C 0.72 2.26 3.21"}}, {"copies": 3, "per_nm²": 1.9, "each_further_copy_eV": {"rev-vdW-DF2": 3.7, "r²SCAN+rVV10": 4.2, "optB88-vdW": 3.78, "RPBE": 5.64, "range": "1.94 eV, 45% of their mean size (0.50 eV without RPBE)", "signs": "agree"}, "mean_of_all_copies_eV": {"rev-vdW-DF2": 3.49, "r²SCAN+rVV10": 3.97, "optB88-vdW": 3.52, "RPBE": 5.07}, "in_rev-vdW-DF2": {"copies_by_their_bonds": {"Mo to 7 Mo": 2, "C to 1 Mo (×3); C to 2 Mo; H to 1 Mo; Mo to 7 Mo": 1}, "bonds_to_the_slab_Å": {"C–Mo": "2.25 to 2.54", "H–Mo": "2.15", "Mo–Mo": "2.52 to 3.18"}, "to_the_nearest_other_copy_Å": "3.43 to 3.81", "mean_bader_charge_e": -0.37, "work_function_eV": 3.69, "largest_move_of_a_slab_atom_Å": 0.2, "structure_Å": "Mo -4.41 10.17 1.02; C -4.38 11.06 3.21; C -3.13 10.41 2.98; C -3.38 9.01 2.82; C -4.79 8.80 2.91; C -5.41 10.07 3.15; Mo -0.12 2.65 1.05; C -0.03 4.04 2.97; C -1.40 3.70 2.71; C -1.55 2.29 2.92; C -0.27 1.76 3.25; C 0.67 2.84 3.29; Mo 4.52 2.59 0.92; C 3.70 4.72 1.95; C 4.62 5.84 1.55; C 5.96 5.33 1.89; C 5.85 4.08 2.57; C 4.45 3.75 2.75"}}, {"copies": 4, "per_nm²": 2.6, "each_further_copy_eV": {"rev-vdW-DF2": 3.71, "r²SCAN+rVV10": 4.25, "optB88-vdW": 3.67, "RPBE": 5.41, "range": "1.74 eV, 41% of their mean size (0.58 eV without RPBE)", "signs": "agree"}, "mean_of_all_copies_eV": {"rev-vdW-DF2": 3.54, "r²SCAN+rVV10": 4.04, "optB88-vdW": 3.56, "RPBE": 5.16}, "in_rev-vdW-DF2": {"copies_by_their_bonds": {"Mo to 7 Mo": 3, "C to 1 Mo (×2); C to 2 Mo (×2); H to 1 Mo; Mo to 7 Mo": 1}, "bonds_to_the_slab_Å": {"C–Mo": "2.26 to 2.67", "H–Mo": "2.13", "Mo–Mo": "2.51 to 3.18"}, "to_the_nearest_other_copy_Å": "3.49 to 4.02", "mean_bader_charge_e": -0.34, "work_function_eV": 3.64, "largest_move_of_a_slab_atom_Å": 0.21, "structure_Å": "Mo 4.43 10.31 0.91; C 2.95 8.58 1.92; C 3.43 9.69 2.74; C 2.45 10.76 2.61; C 1.30 10.26 1.94; C 1.52 8.85 1.54; Mo 4.59 2.64 1.05; C 5.78 3.83 2.70; C 6.18 2.46 2.82; C 5.03 1.69 3.18; C 3.93 2.59 3.33; C 4.38 3.90 3.02; Mo -0.10 2.67 1.05; C -1.67 3.14 2.75; C -0.67 4.17 2.81; C 0.58 3.55 3.14; C 0.34 2.16 3.33; C -1.04 1.90 3.08; Mo -4.44 10.14 1.04; C -3.95 8.57 2.72; C -5.33 8.89 2.86; C -5.44 10.28 3.19; C -4.11 10.80 3.30; C -3.19 9.76 3.00"}}, {"copies": 5, "per_nm²": 3.2, "each_further_copy_eV": {"rev-vdW-DF2": 5.1, "r²SCAN+rVV10": 5.58, "optB88-vdW": 5.06, "RPBE": 7.16, "range": "2.10 eV, 37% of their mean size (0.52 eV without RPBE)", "signs": "agree"}, "mean_of_all_copies_eV": {"rev-vdW-DF2": 3.85, "r²SCAN+rVV10": 4.35, "optB88-vdW": 3.86, "RPBE": 5.56}, "in_rev-vdW-DF2": {"copies_by_their_bonds": {"C to 1 Mo; Mo to 7 Mo": 2, "Mo to 7 Mo": 2, "C to 2 Mo (×2); H to 1 Mo (×2); Mo to 7 Mo": 1}, "bonds_to_the_slab_Å": {"C–Mo": "2.30 to 2.65", "H–Mo": "2.00 to 2.13", "Mo–Mo": "2.53 to 3.21"}, "to_the_nearest_other_copy_Å": "2.97 to 3.25", "mean_bader_charge_e": -0.3, "work_function_eV": 3.64, "largest_move_of_a_slab_atom_Å": 0.26}}, {"copies": 6, "per_nm²": 3.9, "each_further_copy_eV": {"rev-vdW-DF2": 5.83, "r²SCAN+rVV10": 6.36, "optB88-vdW": 5.83, "RPBE": 8.29, "range": "2.46 eV, 37% of their mean size (0.53 eV without RPBE)", "signs": "agree"}, "mean_of_all_copies_eV": {"rev-vdW-DF2": 4.18, "r²SCAN+rVV10": 4.68, "optB88-vdW": 4.19, "RPBE": 6.01}, "in_rev-vdW-DF2": {"copies_by_their_bonds": {"Mo to 7 Mo": 4, "C to 1 Mo; H to 1 Mo; Mo to 7 Mo": 1, "C to 1 Mo (×2); C to 2 Mo (×2); H to 1 Mo; Mo to 7 Mo": 1}, "bonds_to_the_slab_Å": {"C–Mo": "2.21 to 2.69", "H–Mo": "2.02 to 2.17", "Mo–Mo": "2.55 to 3.23"}, "to_the_nearest_other_copy_Å": "2.98 to 3.09", "mean_bader_charge_e": -0.32, "work_function_eV": 3.76, "largest_move_of_a_slab_atom_Å": 0.27, "structure_Å": "Mo -4.52 10.23 0.97; C -6.69 11.35 2.62; C -6.46 12.22 3.72; C -5.57 11.58 4.61; C -5.25 10.31 4.10; C -5.94 10.14 2.87; Mo 6.65 6.45 1.05; C 6.53 4.93 2.75; C 7.81 5.52 2.81; C 7.66 6.89 3.14; C 6.27 7.14 3.33; C 5.57 5.93 3.08; Mo 9.05 2.41 1.17; C 9.71 3.11 3.39; C 8.46 2.48 3.54; C 8.62 1.11 3.18; C 9.98 0.92 2.78; C 10.65 2.17 2.89; Mo 2.27 6.48 0.96; C 3.76 9.24 1.90; C 3.45 8.11 2.71; C 2.06 7.82 2.68; C 1.48 8.70 1.64; C 2.50 9.77 1.35; Mo -2.11 6.50 1.18; C -2.42 7.58 3.38; C -2.75 6.22 3.57; C -1.60 5.43 3.28; C -0.54 6.31 2.98; C -1.04 7.64 3.04; Mo 4.36 2.41 1.07; C 3.05 1.17 2.60; C 4.41 0.76 2.76; C 5.12 1.89 3.28; C 4.20 2.96 3.43; C 2.93 2.54 2.96"}}, {"copies": 7, "per_nm²": 4.5, "each_further_copy_eV": {"rev-vdW-DF2": 6.23, "r²SCAN+rVV10": 6.95, "optB88-vdW": 6.16, "RPBE": 8.4, "range": "2.24 eV, 32% of their mean size (0.79 eV without RPBE)", "signs": "agree"}, "mean_of_all_copies_eV": {"rev-vdW-DF2": 4.48, "r²SCAN+rVV10": 5.01, "optB88-vdW": 4.47, "RPBE": 6.35}, "in_rev-vdW-DF2": {"copies_by_their_bonds": {"C to 1 Mo; H to 1 Mo; Mo to 7 Mo": 2, "Mo to 7 Mo": 2, "C to 1 Mo; Mo to 7 Mo": 1, "C to 1 Mo (×2); C to 2 Mo (×2); H to 1 Mo; Mo to 7 Mo": 1, "Mo to 4 Mo": 1}, "bonds_to_the_slab_Å": {"C–Mo": "2.21 to 2.60", "H–Mo": "2.04 to 2.13", "Mo–Mo": "2.52 to 3.33"}, "to_the_nearest_other_copy_Å": "2.62 to 3.02", "contacts_of_bonding_length_between_copies": {"Mo–Mo": 2}, "mean_bader_charge_e": -0.28, "work_function_eV": 3.86, "largest_move_of_a_slab_atom_Å": 0.32, "structure_Å": "Mo -4.80 10.26 1.12; C -6.69 10.88 2.35; C -5.65 11.72 2.84; C -4.70 10.89 3.49; C -5.15 9.56 3.43; C -6.39 9.54 2.74; Mo 6.66 6.41 1.08; C 6.62 4.72 2.52; C 7.66 5.56 3.04; C 7.05 6.70 3.59; C 5.65 6.61 3.39; C 5.36 5.37 2.78; Mo 9.12 2.48 1.11; C 10.27 3.40 2.97; C 9.08 2.87 3.54; C 9.10 1.46 3.38; C 10.29 1.11 2.67; C 11.01 2.31 2.41; Mo 2.17 6.51 1.05; C 3.06 8.80 1.73; C 2.41 7.90 2.70; C 1.00 8.17 2.64; C 0.75 9.31 1.82; C 2.05 9.87 1.38; Mo -2.06 6.47 1.19; C -2.83 7.23 3.22; C -2.93 6.64 4.54; C -2.23 7.45 5.43; C -1.72 8.58 4.71; C -2.11 8.48 3.39; Mo 4.62 2.37 1.12; C 4.54 2.50 3.77; C 3.75 1.54 3.11; C 4.61 0.56 2.50; C 5.95 0.96 2.81; C 5.88 2.12 3.60; Mo 0.21 4.99 1.90; C 0.17 3.38 3.70; C 1.50 3.74 3.35; C 1.71 5.09 3.73; C 0.49 5.57 4.30; C -0.45 4.51 4.28"}}, {"copies": 8, "per_nm²": 5.2, "each_further_copy_eV": {"rev-vdW-DF2": 11.54, "r²SCAN+rVV10": 12.55, "optB88-vdW": 11.59, "RPBE": 13.92, "range": "2.38 eV, 19% of their mean size (1.01 eV without RPBE)", "signs": "agree"}, "mean_of_all_copies_eV": {"rev-vdW-DF2": 5.36, "r²SCAN+rVV10": 5.95, "optB88-vdW": 5.36, "RPBE": 7.3}, "in_rev-vdW-DF2": {"copies_by_their_bonds": {"C to 1 Mo (×2); Mo to 7 Mo": 1, "C to 1 Mo; C to 2 Mo; Mo to 7 Mo": 1, "C to 2 Mo (×2); H to 1 Mo; Mo to 7 Mo": 1, "Mo to 7 Mo": 1, "no bond to the slab": 1, "C to 1 Mo; H to 1 Mo; Mo to 7 Mo": 1, "C to 1 Mo; H to 1 Mo; Mo to 4 Mo": 1, "Mo to 1 Mo": 1}, "bonds_to_the_slab_Å": {"C–Mo": "2.17 to 2.68", "H–Mo": "1.99 to 2.13", "Mo–Mo": "2.44 to 3.23"}, "to_the_nearest_other_copy_Å": "2.23 to 2.71", "contacts_of_bonding_length_between_copies": {"Mo–Mo": 3, "H–Mo": 3, "C–Mo": 9}, "mean_bader_charge_e": -0.29, "work_function_eV": 3.14, "largest_move_of_a_slab_atom_Å": 0.25, "structure_Å": "Mo 8.99 2.46 1.15; C 7.53 0.81 3.23; C 8.68 1.63 3.56; C 9.85 1.20 2.82; C 9.56 -0.14 2.27; C 8.06 -0.32 2.36; Mo 4.54 10.40 1.04; C 5.91 9.25 3.16; C 7.15 8.91 2.50; C 7.51 10.09 1.69; C 6.70 11.21 2.21; C 5.72 10.64 3.11; Mo -0.09 10.15 1.01; C -3.28 9.27 2.95; C -2.03 9.46 3.66; C -0.98 8.90 2.97; C -1.46 8.28 1.72; C -2.99 8.38 1.75; Mo 4.41 2.47 1.23; C 2.63 2.25 2.69; C 3.67 2.86 3.43; C 4.82 2.01 3.44; C 4.42 0.78 2.79; C 3.08 0.93 2.34; Mo -4.71 7.70 3.63; C -5.66 8.77 5.51; C -5.85 7.36 5.61; C -4.55 6.76 5.70; C -3.57 7.78 5.63; C -4.27 9.03 5.52; Mo 2.20 6.40 1.17; C 3.70 5.82 2.82; C 2.45 5.70 3.48; C 1.86 6.99 3.55; C 2.74 7.91 2.94; C 3.88 7.18 2.46; Mo -0.04 4.98 1.70; C -0.07 3.76 4.04; C -0.58 5.05 4.27; C -1.67 5.29 3.39; C -1.85 4.08 2.61; C -0.84 3.14 3.02; Mo 7.00 3.01 2.72; C 6.89 5.60 2.96; C 8.35 5.50 3.00; C 8.58 4.38 3.91; C 7.40 4.12 4.66; C 6.33 4.83 4.03"}}, {"copies": 9, "per_nm²": 5.8, "each_further_copy_eV": {"rev-vdW-DF2": 8.21, "r²SCAN+rVV10": 9.29, "optB88-vdW": 7.94, "RPBE": 10.31, "range": "2.37 eV, 27% of their mean size (1.35 eV without RPBE)", "signs": "agree"}, "mean_of_all_copies_eV": {"r²SCAN+rVV10": 6.32, "optB88-vdW": 5.65, "RPBE": 7.63}, "in_rev-vdW-DF2": {"copies_by_their_bonds": {"C to 1 Mo; H to 1 Mo; Mo to 4 Mo": 3, "Mo to 7 Mo": 2, "C to 1 Mo; H to 1 Mo; Mo to 7 Mo": 2, "Mo to 1 Mo": 1, "C to 1 Mo (×2); H to 1 Mo; Mo to 4 Mo": 1}, "bonds_to_the_slab_Å": {"C–Mo": "2.29 to 2.54", "H–Mo": "1.91 to 2.05", "Mo–Mo": "2.49 to 3.42"}, "to_the_nearest_other_copy_Å": "2.21 to 2.37", "contacts_of_bonding_length_between_copies": {"Mo–Mo": 7, "C–Mo": 10, "H–Mo": 2}, "mean_bader_charge_e": -0.17, "work_function_eV": 3.48, "largest_move_of_a_slab_atom_Å": 0.31, "structure_Å": "Mo 2.32 6.45 1.07; C 3.38 6.11 5.34; C 4.11 5.29 4.42; C 4.12 5.91 3.19; C 3.37 7.17 3.27; C 2.93 7.23 4.67; Mo 4.46 10.20 1.05; C 5.24 9.64 4.21; C 5.73 9.64 2.86; C 6.10 11.02 2.53; C 5.74 11.82 3.69; C 5.24 10.92 4.70; Mo 0.01 2.60 1.13; C 1.15 2.34 4.43; C 1.47 2.15 3.04; C 1.74 3.47 2.47; C 1.37 4.44 3.52; C 1.04 3.68 4.70; Mo 11.11 1.29 2.11; C 10.53 2.13 4.37; C 11.21 3.07 3.57; C 10.35 3.38 2.44; C 9.20 2.55 2.57; C 9.30 1.81 3.77; Mo -0.06 5.35 2.02; C -0.51 6.41 4.24; C -0.05 7.34 3.28; C -0.98 7.36 2.19; C -2.11 6.52 2.58; C -1.74 5.88 3.81; Mo 2.53 8.91 1.89; C 1.37 10.26 4.75; C 2.25 10.45 3.63; C 1.45 10.72 2.44; C 0.05 10.51 2.88; C 0.07 10.30 4.32; Mo -4.23 7.59 2.78; C -4.33 9.89 2.90; C -2.97 9.52 2.92; C -2.72 8.82 4.14; C -3.92 8.75 4.86; C -4.93 9.40 4.10; Mo 6.35 0.86 1.86; C 5.35 2.86 2.09; C 6.10 2.73 3.31; C 5.62 1.62 4.02; C 4.54 1.03 3.30; C 4.38 1.77 2.09; Mo 6.94 6.38 0.99; C 7.15 6.68 3.56; C 6.96 6.74 4.99; C 7.74 5.76 5.59; C 8.42 5.04 4.58; C 8.06 5.57 3.31"}}], "denser_layers": "The search stopped once further copies bound over 3.5 eV more weakly than a lone one on PET-MAD. Beyond 7 in the cell further copies bind over 3.5 eV more weakly than a lone one in rev-vdW-DF2, so those rows are forced packings. A real layer may saturate well before that.", "unevenness": "In rev-vdW-DF2 these counts lie above patches of a thinner and a denser layer: 8 (1.67 eV a cell). Either the copies gather into islands, or the cell or the search missed a lower arrangement.", "lower_structures": ["In rev-vdW-DF2, with 8 in the cell, a start in which a copy broke up ended 3.85 eV a cell lower, so that layer is at best metastable.", "In rev-vdW-DF2, with 9 in the cell, a start in which a copy broke up ended 0.46 eV a cell lower, so that layer is at best metastable."], "whether_the_methods_agree_on_further_copies": {"margin_eV": 0.05, "on_each_member's_sign": {"agree": 9, "disagree": 0}, "on_each_pair's_order": {"agree": 35, "disagree": 0, "too_close_to_tell": 1}}, "run_times": ["a search for a fragment's layers with the learned potential PET-MAD (207 atoms): 7,693 s on 16 vCPUs (AMD EPYC).", "anneals by molecular dynamics, and relaxations with a learned potential, and not DFT, 9 runs (119 to 207 atoms): 45 to 146 s each on one shared H100.", "relaxations with a learned potential, and not DFT, 9 runs (119 to 207 atoms): 2 to 9 s each on one shared H100.", "rev-vdW-DF2 relaxation of a slab in our DFT code, 40 runs (108 to 207 atoms): 110 to 3,280 s each on 16 vCPUs (AMD EPYC, Intel Xeon).", "rev-vdW-DF2 single point on a slab in our DFT code, with a search for lower electronic states, 11 runs (108 to 207 atoms): 114 to 2,370 s each on 16 vCPUs (AMD EPYC, Intel Xeon).", "r²SCAN+rVV10 single point on a slab in our DFT code, with a search for lower electronic states, 10 runs (108 to 207 atoms): 337 to 774 s each on 16 vCPUs (AMD EPYC, Intel Xeon).", "optB88-vdW single point on a slab in our DFT code, with a search for lower electronic states, 10 runs (108 to 207 atoms): 84 to 328 s each on 16 vCPUs (AMD EPYC, Intel Xeon).", "RPBE single point on a slab in our DFT code, with a search for lower electronic states, 10 runs (108 to 207 atoms): 60 to 126 s each on 16 vCPUs (AMD EPYC, Intel Xeon)."]}